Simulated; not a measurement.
{"formula": "Mn4OF6", "space_group": "P4_2/nmc", "property": "altermagnetism and spin splitting", "method": {"name": "r²SCAN+U (U = 1.7 eV on Mn)", "program": "dft", "known_error": "Its classing of a given order agreed with a second analysis for all 137 antiferromagnets in our tests, so it is as sure as the calculated order and structure."}, "notes": ["These values belong to the calculated collinear order, which may well not be the real one, and another order would have others.", "In the calculated order, spins are opposed in half of the Mn–Mn pairs at 3.23 Å and in all at 3.58 Å. The real crystal's pattern can be another.", "The remaining notes are on the crystal's structure and ground state.", "In our tests on five chlorides and bromides, the gap in r²SCAN with a U was up to 1.5 eV too narrow. We have tested no fluoride, whose gap may be several eV too narrow.", "r²SCAN+U can choose the wrong magnetic order, or give one to a crystal that really has none."], "caution": "The crystal's structure or ground state is in some doubt; see the notes after the results.", "structure": {"origin_choice": 2, "cell": {"a": 7.169, "c": 5.151}, "sites": [["Mn", "8g", 0.25, 0.0003, 0.0557], ["O", "2a", 0.75, 0.25, 0.75], ["F", "4d", 0.25, 0.25, 0.3325], ["F", "8f", 0.5409, 0.4591, 0.25]], "relaxed_in": "r²SCAN+U (U = 1.7 eV on Mn)", "starting_structure": "a calculated one from the Materials Project"}, "values": {"is_altermagnet": false, "largest_spin_moment_within_a_sphere_μB": 4.18, "best_other_order_less_best_altermagnet_meV_per_magnetic_atom": -0.9}, "ground_state": {"method": "r²SCAN+U", "program": "dft", "energy_above_hull_meV_per_atom": 4, "magnetic_order": "antiferromagnetic"}, "notes_on_the_results": {"notes": ["It isn't an altermagnet, since an inversion takes one spin's atoms to the other's, which makes the two spins' bands the same at every k-point. Of the orders that were searched, the best altermagnet lies 0.9 meV per Mn higher. That compares the best order of each sort on the structure and k-points of the search's rougher runs, and so leaves out what each gains by relaxing.", "The remaining notes are on the crystal's structure and ground state.", "Learned potentials relaxed some other structures of this formula and put them higher, and DFT didn't calculate them, so one may still be lower.", "In its magnetic order, a distortion shifts atoms by up to 0.02 Å, which is averaged out in the structure that is given."]}}